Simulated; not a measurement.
{"fragment": "Al(C2H5)3", "formula": "AlC6H15", "covered_by": "CH2CHCH2*, 3 in the cell, or 3.0 a nm²", "face": "RhAl(110)", "about": "Part of a network of reactions for the thermal atomic layer deposition of RhAl on itself. The slab was cut from the crystal at rev-vdW-DF2's lattice (a = 2.990 Å), and is 6.4 Å thick, with its lowest 50% of atoms held and Al and Rh outermost. In rev-vdW-DF2 it had the lowest surface energy of 8 endings of 5 low-index faces that aren't polar, each in its smallest cell, at chemical potentials midway between those of the film's equilibria with its two neighbouring solids. In rev-vdW-DF2's tests of this slab with Cl, CO and an adatom, a finer k-mesh than the energies' moved an energy of adsorption by up to 0.04 eV (2.3%), a wider cell (where the site was the same) by 0.009 eV (0.5%), and more held layers by 0.06 eV (3.7%), where the percentages are of those energies' mean size.", "method": "Plane-wave PAW DFT in our DFT code. rev-vdW-DF2 made the structures and vibrations, from starts that learned potentials proposed, and r²SCAN+rVV10, optB88-vdW and RPBE are single points on those structures. optB88-vdW is close kin to rev-vdW-DF2, so their agreement shows little. RPBE has no dispersion, so it binds large fragments too weakly, to the slab and to each other. A star marks what is adsorbed. Energies are electronic, with no zero-point energy unless they say so. PET-MAD ran with D3 dispersion. The slab is Al32Rh32, with its lowest 32 atoms held, in a cell of 1.01 nm² by 25 Å, with a dipole correction. Its k-mesh is 2×2 shifted for structures and 3×3 for energies, which are extrapolated from a Gaussian smearing of 0.2 eV. Each energy had a search for lower electronic states. rev-vdW-DF2's also tested for a magnet, and the other methods have spin only where it found one. In a bond or a structure the slab's atoms are marked (s) and the layer's (l), and z is from the slab's highest atom under the layer alone. Atoms count as bonded within 1.22 times the sum of their covalent radii plus 0.1 Å, and hollows of different stacking aren't told apart. Wavenumbers are with the slab held still, so by the reduced mass the stretch of a bond to one of its atoms is too low, by up to about half where that atom is much the lighter. The layer is held still too, so the stretch of a heavy atom's bond to one of its light atoms can be several times too low. The layer's copies are spectators, and whatever the equation names is added to them. Every structure has that same count, which stay whole on the slab but are arranged anew, and its energy is taken against the layer alone, as its own search arranged it, which needn't be the lowest way. What is added can squeeze the spectators into the rest of a small cell, which can cost more than on a wide face at this coverage. Only a metal atom that is added, bare or in a complex, may bond to spectators, and not if one of its ligands is their like. Any other bond to one counts as another species, and so as another step. Whether such a layer would form, or last at a process's temperature, isn't tested here.", "the_layer_alone_in_rev-vdW-DF2": {"copies_by_their_bonds": {"C to 1 Rh (×3)": 3}}, "known_errors": ["Against 9 binding energies of H, O and small molecules on Ru, Rh and Ir, derived from measurements, the mean absolute error was 0.33 eV (29% of the mean size) in rev-vdW-DF2, 0.49 (43%) in r²SCAN+rVV10, 0.33 (29%) in optB88-vdW and 0.29 (25%) in RPBE. In rev-vdW-DF2, all of them were too strong. RPBE's error is mostly that of NH₃ and two alkanes, which it binds too weakly or not at all. In rev-vdW-DF2, 7 differences between them of over 0.2 eV (0.61 on average) were 25% off, and 100% had the right sign. So rev-vdW-DF2 missed our pass mark (0.2 eV and 25%, with differences under 50% off and 85% right in sign). Trends between faces are barely tested. No measured case had a halogen, a precursor or a large ligand, or was on Mo or a compound.", "In all 26 whole reactions that were checked against tabulated enthalpies (of metal halides, carbonyls and RuO₄), all four methods put the way from the gaseous precursor to the film too far uphill, by a mean 1.6 to 1.9 eV a molecule (47% to 57% of the mean size). Their spread doesn't show this error, and how it's shared among the steps is unknown.", "That check is of clean faces. Among spectators only two values were checked, water's binding among O on Ru and CO's barrier to burning among O on Rh (with 0.44 of a layer, against the measured 0.5), and the mean absolute error was 0.18 eV (20% of the mean size) in rev-vdW-DF2, 0.33 (37%) in r²SCAN+rVV10, 0.18 (21%) in optB88-vdW and 0.27 (30%) in RPBE. These are too few for a pass.", "A lower arrangement may exist. A fragment that is no step's reactant has seldom had such a start.", "Of 161 random states and tops on covered faces, a search twice as long from another seed found one lower by over 0.1 eV for 29 (18%), by 1.12 eV at most, and only a higher one for 25. It found one for 1 of the 2 that had none.", "In 14 random cases with no spin in the narrower cells, VASP's r²SCAN+rVV10 gave the saddles' heights over their two ends within 0.008 eV of this program's on average (1.0% of their mean size), and 0.04 eV at worst."], "search": "The learned potential PET-MAD relaxed 56 starts, and then 96 changes to the lowest. The starts brought the free molecule down onto the layer or into a hole in it, or took its poses from the clean face, so a lower form may lie behind a barrier. Some were set aside, as it broke up (7 starts). Another learned potential relaxed the lowest again. DFT relaxed 5 of the proposed structures.", "reaction": "Al(C2H5)3(g) → Al(C2H5)3*", "its_energy_eV": {"covered": {"rev-vdW-DF2": -1.03, "r²SCAN+rVV10": -1.2, "optB88-vdW": -1.2, "RPBE": 0.92, "range": "2.12 eV, 195% of their mean size (0.17 eV without RPBE)", "signs": "differ, but only by RPBE's"}, "clean": {"rev-vdW-DF2": -1.74, "r²SCAN+rVV10": -1.99, "optB88-vdW": -1.72, "RPBE": -0.16}}, "rise_from_the_clean_face_eV": {"rev-vdW-DF2": 0.71, "r²SCAN+rVV10": 0.78, "optB88-vdW": 0.52, "RPBE": 1.08, "range": "0.56 eV, 72% of their mean size (0.26 eV without RPBE)", "signs": "agree"}, "entrance": "PET-MAD pressed the molecule through the layer onto the slab and lifted it off in several ways, and DFT relaxed only the highest point of the lowest one or two, with the height of its centre held and springs that keep its bonds from stretching far, which can raise it. A point whose layer then moved by over 0.8 Å is passed over, so the easiest way in may be lower. It lay 4.5 Å from the slab, and at -0.33 eV against the free molecule in rev-vdW-DF2. So no clear barrier over the gas was seen, but the potential may hide one further in.", "in_rev-vdW-DF2": {"bonded": "Al to 1 Rh", "bonded_on_the_clean_face": "Al to 1 Al and 2 Rh; C to 1 Rh", "bonds_to_the_slab_Å": {"Al1–Rh(s)": [2.88]}, "own_bonds_Å": {"Al1–C2": 2.02, "C2–C5": 1.53, "Al1–C9": 2.03, "C9–C12": 1.54, "Al1–C16": 2.02, "C16–C19": 1.54}, "bader_charge_e": -0.16, "bader_charges_e": {"Al1": 2.11, "C2": -0.6, "C5": 0.03, "C9": -0.6, "C12": 0.03, "C16": -0.6, "C19": 0.03}, "work_function_eV": {"the_layer_alone": 3.93, "with_it": 4.54}, "wavenumbers_cm-1": "50 63 74 82 93 99 113 122 144 165 187 201 214 234 242 273 293 311 486 548 562 573 598 633 878 885 895 919 921 929 969 974 984 1137 1142 1157 1208 1217 1222 1351 1354 1355 1370 1392 1404 1436 1443 1444 1445 1446 1452 2853 2881 2897 2900 2900 2910 2917 2934 2943 2953 2965 2968 2981 2995 3004", "to_the_nearest_spectators_Å": ["H18–H(l) 1.96", "H10–H(l) 2.03", "H3–H(l) 2.07"], "structure_Å": "Al1 0.00 0.00 2.67; C2 -0.59 -1.62 3.72; H3 -0.71 -2.50 3.07; H4 0.27 -1.86 4.37; C5 -1.83 -1.42 4.60; H6 -2.14 -2.34 5.13; H7 -2.71 -1.07 4.02; H8 -1.66 -0.65 5.36; C9 -0.93 1.67 3.36; H10 -1.20 2.35 2.52; H11 -1.89 1.38 3.82; C12 -0.13 2.47 4.40; H13 0.87 2.76 4.04; H14 0.03 1.88 5.31; H15 -0.65 3.40 4.71; C16 1.98 0.22 2.99; H17 2.60 -0.40 2.30; H18 2.21 1.26 2.70; C19 2.45 -0.06 4.42; H20 3.50 0.24 4.60; H21 2.38 -1.13 4.67; H22 1.84 0.48 5.17; Rh(s) -0.50 -0.53 -0.12; H(l) 4.12 1.06 2.32; H(l) -2.73 3.68 2.58; H(l) -1.79 -4.14 2.40"}, "doubts": ["Some of these results are doubtful; see the notes after them."], "notes_on_the_results": {"doubts": ["On PET-MAD 7 of 56 starts of Al(C2H5)3* broke up, so it may split where it reaches the slab, as most of those starts put it in a ready hole in the layer. Its state is only the lowest that stayed whole."]}, "run_times": ["a search for a fragment's layers with the learned potential PET-MAD (144 atoms): 6,071 s on 16 vCPUs (AMD EPYC).", "anneals by molecular dynamics, and relaxations with a learned potential, and not DFT (88 atoms): 100 s on one shared H100.", "relaxations with a learned potential, and not DFT, 2 runs (88 to 110 atoms): 2 to 3 s each on one shared H100.", "rev-vdW-DF2 relaxation of a slab in our DFT code, 10 runs (88 to 110 atoms): 74 to 400 s each on 16 vCPUs (AMD EPYC, Intel Xeon).", "rev-vdW-DF2 single point on a slab in our DFT code, with a search for lower electronic states, 6 runs (88 to 110 atoms): 21 to 237 s each on 16 vCPUs (AMD EPYC, Intel Xeon).", "a search for a fragment's poses with the learned potential PET-MAD (86 atoms): 1,067 s on 16 vCPUs (AMD EPYC).", "a search for a fragment's poses among spectators with the learned potential PET-MAD (110 atoms): 1,337 s on 16 vCPUs (AMD EPYC).", "r²SCAN+rVV10 single point on a slab in our DFT code, with a search for lower electronic states, 4 runs (88 to 110 atoms): 136 to 378 s each on 16 vCPUs (AMD EPYC, Intel Xeon).", "optB88-vdW single point on a slab in our DFT code, with a search for lower electronic states, 4 runs (88 to 110 atoms): 34 to 46 s each on 16 vCPUs (AMD EPYC).", "RPBE single point on a slab in our DFT code, with a search for lower electronic states, 4 runs (88 to 110 atoms): 30 to 42 s each on 16 vCPUs (AMD EPYC, Intel Xeon).", "rev-vdW-DF2 force constants of an adsorbate by finite differences in our DFT code, 4 runs (110 atoms): 378 to 1,489 s each on 16 vCPUs (AMD EPYC, Intel Xeon).", "rev-vdW-DF2 relaxation with a molecule's height held in our DFT code, with the learned potential PET-MAD choosing the steps, 2 runs (110 atoms): 128 to 229 s each on 16 vCPUs (AMD EPYC, Intel Xeon)."]}